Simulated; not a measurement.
{"material": "Hf₄CuSi₄ on GaAs(001)", "family": "metallic compounds on III–V and II–VI semiconductors", "design": {"semiconductor": "GaAs", "face": "(001)", "contact": "Hf4CuSi4"}, "name": "Hf₄CuSi₄ on GaAs(001)", "semiconductor": "GaAs", "semiconductor_face": "(001)", "contact": "Hf4CuSi4", "contact_structure": "relaxed from COD 7213544", "contact_space_group": "C2/m", "spin": "none, so any magnetic order is left out", "terminating_element": null, "segregated_element": null, "method": "Periodic cells of alternating semiconductor and contact, each with two interfaces and its own orientation of the contact, which takes the strain. The learned potential PET-MAD chose each cell's endings and arrangement. Our DFT code then relaxed all but the semiconductor's middle in r²SCAN (PAW, 480 eV). A barrier joins r²SCAN's Fermi level to the bulk's HSE06 band edges through the electrostatic potential in that middle, with spin–orbit coupling in the valence edge. It and the interface energy are means of the cell's two interfaces. The interface energy is against the bulk semiconductor and the strained contact, whose strain energy is the learned potential's, at the chemical potentials given, which are in the middle of any range that is left free, and against the pure element for any added atoms. That with no reservoir has each cell at the potentials that favour it least, of those that the two crystals allow. A relaxation has settled once its forces are under 0.12 eV/Å and the next step promises under 0.03 eV, or once they are under 0.35 eV/Å and two steps have gained under 0.03 eV.", "check_against_measurements": {"summary": "This method failed its comparison with measurements on such contacts. Against 47 published barriers of cleanly laid contacts on III–V crystals, nearly all pure metals and two on an antimony-covered face, it was 0.30 eV off (root mean square), and 0.19 eV too low on average. The difference between two contacts on one crystal was 0.22 eV off, which is worse than the 0.17 eV of predicting none, though the difference between two semiconductors under one metal did beat that. These compounds, the ordered alloys and interface energies are unchecked. So these values are this method's, and aren't known to be a real contact's.", "properties": {}}, "notes": ["with one cell, the barrier is that of the arrangement found, and another search could give a different one", "arsenic's chemical potential is against its layers as r²SCAN relaxed them, which lie much further apart than in grey arsenic", "every interface is clean and at 0 K; the search lets the outer 3 to 4 Å of each crystal mix, which for a reactive metal can take up most or all of the contact, as that may be only 11 Å thick", "the search is short and can miss the lowest arrangement, and the barriers have no image lowering or band bending", "the k-mesh is shifted to leave out the zone's centre, so states at a band's very edge aren't sampled; a negative barrier means that the Fermi level lies in the band, and its size is rough", "VASP supplied the band edges' small steps from the k-mesh to the true extrema, and the spin–orbit shift"], "caution": "Some of these results are doubtful; see the notes after them.", "electron_barrier_eV": 0.73, "hole_barrier_eV": 0.49, "hse06_band_gap_eV": 1.23, "interface_energy_J_per_m2": 0.49, "interface_energy_with_no_reservoir_J_per_m2": 1.85, "values_are": "means over the cells", "cells_without_a_result": 0, "barrier_standard_error_eV": 0.14, "barrier_standard_error_is": "from the difference between a cell's two interfaces", "chemical_potentials_against_the_elements_eV": {"Ga": -0.45, "As": -0.45, "Hf": -0.6, "Cu": -2.38, "Si": -0.6}, "cells": [{"contact_face": "(100)", "contact_strains_percent": [5.7, -5.6], "area_angstrom2": 96.5, "formula": "As54Cu6Ga48Hf36Si25", "electron_barrier_eV": 0.73, "hole_barrier_eV": 0.49, "interface_energy_J_per_m2": 0.49, "rough_electron_barriers_at_the_semiconductors_upper_and_lower_faces_from_the_field_in_its_middle_eV": [0.88, 0.59], "k_mesh": [4, 4, 1], "largest_force_eV_per_angstrom": 0.11, "relaxation_settled": true, "thickest_mixed_layer_angstrom": 0.1, "contact_atoms": 67, "contact_atoms_over_3.6_angstrom_from_the_semiconductors": 43, "structure_from_the_learned_potential": {"lattice_angstrom": [[4.01, 8.019, 0.0], [-8.019, 8.019, 0.0], [3.712, -3.455, 36.239]], "species": ["Si", "Si", "Si", "Hf", "Si", "Hf", "Hf", "Si", "Si", "Hf", "Hf", "Hf", "Hf", "Hf", "Hf", "Hf", "As", "Hf", "As", "Hf", "As", "As", "As", "As", "Ga", "Ga", "Ga", "Ga", "Ga", "Ga", "As", "As", "As", "As", "As", "As", "Ga", "Ga", "Ga", "Ga", "Ga", "Ga", "As", "As", "As", "As", "As", "As", "Ga", "Ga", "Ga", "Ga", "Ga", "Ga", "As", "As", "As", "As", "As", "As", "Ga", "Ga", "Ga", "Ga", "Ga", "Ga", "As", "As", "As", "As", "As", "As", "Ga", "Ga", "Ga", "Ga", "Ga", "Ga", "As", "As", "As", "As", "As", "As", "Ga", "Ga", "Ga", "Ga", "Ga", "Ga", "As", "As", "As", "As", "As", "As", "Ga", "Ga", "Ga", "Ga", "Ga", "Ga", "As", "As", "As", "As", "As", "As", "Ga", "Ga", "Ga", "Ga", "Ga", "Ga", "As", "As", "As", "As", "As", "Hf", "Si", "Hf", "Hf", "As", "Hf", "Hf", "Hf", "Hf", "Hf", "Hf", "Si", "Si", "Hf", "Si", "Hf", "Hf", "Si", "Si", "Si", "Cu", "Cu", "Cu", "Si", "Si", "Si", "Hf", "Hf", "Hf", "Si", "Si", "Si", "Hf", "Hf", "Hf", "Hf", "Hf", "Hf", "Si", "Si", "Si", "Hf", "Hf", "Hf", "Si", "Si", "Si", "Cu", "Cu", "Cu"], "cartesian_positions_angstrom": [[-3.478, 8.766, -15.518], [-6.185, 11.458, -15.486], [-0.809, 6.092, -15.456], [-4.239, 15.474, -14.846], [-1.638, 10.19, -14.852], [1.148, 10.101, -14.793], [-1.562, 12.803, -14.8], [-4.364, 12.89, -14.819], [1.021, 7.5, -14.754], [-4.102, 10.568, -13.662], [-1.489, 7.896, -13.59], [1.191, 5.182, -13.495], [0.292, 2.266, -13.456], [-2.368, 4.929, -13.408], [-4.972, 7.622, -13.407], [-0.979, 10.672, -12.335], [-7.512, 7.97, -12.294], [-3.751, 13.392, -12.272], [-2.203, 2.593, -12.142], [1.717, 7.94, -12.174], [-4.898, 5.291, -12.132], [-5.796, 11.332, -11.806], [-3.176, 8.961, -11.781], [-0.524, 6.248, -11.706], [2.521, 5.802, -10.15], [-1.587, 9.883, -9.855], [-2.529, 13.871, -9.849], [-1.117, 2.056, -9.82], [-6.644, 10.194, -9.749], [-1.665, 5.968, -9.647], [2.01, 7.974, -8.793], [-5.988, 8.009, -8.702], [-2.026, 3.931, -8.481], [-2.06, 11.907, -8.453], [1.968, 4.116, -8.404], [-2.0, 7.991, -8.416], [-3.985, 16.012, -7.238], [0.092, 8.013, -7.132], [-4.097, 8.01, -7.106], [-0.065, 12.02, -7.072], [-4.032, 12.013, -7.024], [-0.026, 4.066, -7.003], [-0.007, 1.969, -5.716], [0.013, 6.061, -5.639], [0.024, 10.005, -5.685], [-4.016, 6.01, -5.681], [-4.026, 9.995, -5.66], [-4.015, 14.069, -5.69], [-6.015, 6.015, -4.253], [-6.015, 10.024, -4.253], [2.005, 6.015, -4.253], [-2.005, 2.005, -4.253], [-2.005, 6.015, -4.253], [-2.005, 10.024, -4.253], [-6.015, 8.019, -2.835], [2.005, 4.01, -2.835], [2.005, 8.019, -2.835], [-2.005, 4.01, -2.835], [-2.005, 8.019, -2.835], [-2.005, 12.029, -2.835], [-4.01, 4.01, -1.418], [-4.01, 8.019, -1.418], [-4.01, 12.029, -1.418], [0.0, 0.0, -1.418], [0.0, 4.01, -1.418], [0.0, 8.019, -1.418], [-4.01, 6.015, 0.0], [-4.01, 10.024, 0.0], [-4.01, 14.034, 0.0], [0.0, 2.005, 0.0], [0.0, 6.015, 0.0], [0.0, 10.024, 0.0], [-2.005, 2.005, 1.418], [-2.005, 6.015, 1.418], [-2.005, 10.024, 1.418], [-6.015, 6.015, 1.418], [-6.015, 10.024, 1.418], [2.005, 6.015, 1.418], [-2.005, 4.01, 2.835], [-2.005, 8.019, 2.835], [-2.005, 12.029, 2.835], [-6.015, 8.019, 2.835], [2.005, 4.01, 2.835], [2.005, 8.019, 2.835], [0.0, 0.0, 4.253], [0.0, 4.01, 4.253], [0.0, 8.019, 4.253], [-4.01, 4.01, 4.253], [-4.01, 8.019, 4.253], [-4.01, 12.029, 4.253], [0.038, 2.028, 5.706], [0.013, 5.982, 5.704], [0.015, 10.033, 5.632], [-4.024, 5.992, 5.665], [-4.049, 10.044, 5.654], [-4.024, 14.033, 5.687], [-2.01, 10.029, 6.982], [-2.015, 2.028, 7.062], [-2.029, 5.93, 7.083], [-6.023, 6.093, 7.095], [2.02, 5.96, 7.165], [-5.975, 10.069, 7.193], [-2.043, 7.994, 8.333], [-2.094, 12.042, 8.397], [2.03, 8.034, 8.436], [-5.917, 8.067, 8.586], [-1.978, 3.944, 8.627], [-5.983, 12.055, 8.8], [-0.054, 7.831, 9.701], [-0.118, 11.874, 9.75], [0.007, 0.445, 9.836], [-3.846, 8.626, 9.888], [-0.018, 3.079, 10.011], [-3.82, 11.552, 10.073], [-0.925, 9.937, 11.094], [-3.785, 14.695, 11.672], [-4.516, 5.31, 11.758], [2.012, 9.253, 11.879], [-0.379, 4.853, 12.126], [-5.653, 12.685, 12.21], [-3.167, 7.371, 12.212], [-3.291, 9.985, 12.28], [-0.388, 7.5, 12.325], [-6.033, 10.065, 12.353], [-5.689, 7.706, 13.398], [-2.628, 12.867, 13.424], [-0.418, 2.553, 13.515], [0.153, 10.296, 13.567], [-2.702, 5.117, 13.614], [2.734, 7.529, 13.684], [-2.36, 10.594, 14.756], [-5.021, 13.207, 14.797], [-2.534, 7.956, 14.811], [0.27, 7.965, 14.85], [0.254, 5.317, 14.859], [-5.175, 10.634, 14.871], [-3.179, 14.631, 15.455], [-0.542, 12.012, 15.471], [2.113, 9.341, 15.561], [-7.497, 8.818, 15.754], [-2.076, 3.518, 15.87], [-4.783, 6.17, 15.803], [0.314, 3.0, 16.192], [-2.364, 5.715, 16.24], [-5.09, 8.344, 16.136], [2.261, 7.03, 16.86], [-0.468, 9.75, 16.864], [-3.084, 12.378, 16.841], [2.107, 4.411, 16.886], [-0.572, 7.123, 16.898], [-3.272, 9.77, 16.846], [-0.394, 4.787, 18.108], [-3.107, 7.479, 18.104], [-5.765, 10.107, 18.107], [-6.573, 7.173, 18.155], [-1.223, 1.847, 18.19], [-3.912, 4.53, 18.166], [2.958, 7.542, 19.373], [0.274, 10.234, 19.383], [-2.408, 12.888, 19.394], [-5.203, 12.926, 19.403], [0.12, 7.616, 19.401], [-2.576, 10.279, 19.401], [-7.281, 8.941, 20.114], [-1.93, 3.621, 20.115], [-4.612, 6.284, 20.093], [0.465, 3.1, 20.547], [-2.2, 5.805, 20.506], [-4.898, 8.461, 20.516]]}, "structure_relaxed_in_r2scan": {"lattice_angstrom": [[4.01, 8.019, 0.0], [-8.019, 8.019, 0.0], [3.744, -3.43, 36.223]], "species": ["Si", "Si", "Si", "Hf", "Si", "Hf", "Hf", "Si", "Si", "Hf", "Hf", "Hf", "Hf", "Hf", "Hf", "Hf", "As", "Hf", "As", "Hf", "As", "As", "As", "As", "Ga", "Ga", "Ga", "Ga", "Ga", "Ga", "As", "As", "As", "As", "As", "As", "Ga", "Ga", "Ga", "Ga", "Ga", "Ga", "As", "As", "As", "As", "As", "As", "Ga", "Ga", "Ga", "Ga", "Ga", "Ga", "As", "As", "As", "As", "As", "As", "Ga", "Ga", "Ga", "Ga", "Ga", "Ga", "As", "As", "As", "As", "As", "As", "Ga", "Ga", "Ga", "Ga", "Ga", "Ga", "As", "As", "As", "As", "As", "As", "Ga", "Ga", "Ga", "Ga", "Ga", "Ga", "As", "As", "As", "As", "As", "As", "Ga", "Ga", "Ga", "Ga", "Ga", "Ga", "As", "As", "As", "As", "As", "As", "Ga", "Ga", "Ga", "Ga", "Ga", "Ga", "As", "As", "As", "As", "As", "Hf", "Si", "Hf", "Hf", "As", "Hf", "Hf", "Hf", "Hf", "Hf", "Hf", "Si", "Si", "Hf", "Si", "Hf", "Hf", "Si", "Si", "Si", "Cu", "Cu", "Cu", "Si", "Si", "Si", "Hf", "Hf", "Hf", "Si", "Si", "Si", "Hf", "Hf", "Hf", "Hf", "Hf", "Hf", "Si", "Si", "Si", "Hf", "Hf", "Hf", "Si", "Si", "Si", "Cu", "Cu", "Cu"], "cartesian_positions_angstrom": [[-3.489, 8.759, -15.515], [-6.182, 11.447, -15.48], [-0.832, 6.088, -15.469], [-4.227, 15.446, -14.849], [-1.647, 10.163, -14.846], [1.148, 10.079, -14.794], [-1.56, 12.775, -14.802], [-4.354, 12.86, -14.82], [1.005, 7.478, -14.758], [-4.11, 10.554, -13.67], [-1.499, 7.877, -13.596], [1.218, 5.173, -13.497], [0.312, 2.24, -13.412], [-2.38, 4.914, -13.425], [-4.95, 7.61, -13.386], [-0.996, 10.654, -12.347], [-7.502, 7.946, -12.264], [-3.742, 13.376, -12.296], [-2.202, 2.582, -12.137], [1.717, 7.921, -12.201], [-4.891, 5.275, -12.135], [-5.79, 11.284, -11.81], [-3.173, 8.949, -11.739], [-0.52, 6.222, -11.717], [2.543, 5.854, -10.168], [-1.508, 9.9, -9.832], [-2.562, 13.886, -9.84], [-1.136, 2.073, -9.825], [-6.673, 10.186, -9.761], [-1.655, 5.993, -9.634], [2.028, 7.98, -8.771], [-5.989, 8.012, -8.688], [-2.033, 3.947, -8.47], [-2.048, 11.938, -8.444], [1.972, 4.131, -8.434], [-1.989, 8.012, -8.394], [-3.98, 16.015, -7.21], [0.098, 8.018, -7.119], [-4.088, 8.01, -7.104], [-0.061, 12.034, -7.056], [-4.034, 12.015, -7.034], [-0.02, 4.084, -7.016], [-0.003, 1.986, -5.714], [0.01, 6.066, -5.633], [0.022, 10.014, -5.677], [-4.018, 6.019, -5.671], [-4.025, 10.0, -5.662], [-4.015, 14.06, -5.681], [-6.015, 6.015, -4.253], [-6.015, 10.024, -4.253], [2.005, 6.015, -4.253], [-2.005, 2.005, -4.253], [-2.005, 6.015, -4.253], [-2.005, 10.024, -4.253], [-6.015, 8.019, -2.835], [2.005, 4.01, -2.835], [2.005, 8.019, -2.835], [-2.005, 4.01, -2.835], [-2.005, 8.019, -2.835], [-2.005, 12.029, -2.835], [-4.01, 4.01, -1.418], [-4.01, 8.019, -1.418], [-4.01, 12.029, -1.418], [0.0, 0.0, -1.418], [0.0, 4.01, -1.418], [0.0, 8.019, -1.418], [-4.01, 6.015, 0.0], [-4.01, 10.024, 0.0], [-4.01, 14.034, 0.0], [0.0, 2.005, 0.0], [0.0, 6.015, 0.0], [0.0, 10.024, 0.0], [-2.005, 2.005, 1.418], [-2.005, 6.015, 1.418], [-2.005, 10.024, 1.418], [-6.015, 6.015, 1.418], [-6.015, 10.024, 1.418], [2.005, 6.015, 1.418], [-2.005, 4.01, 2.835], [-2.005, 8.019, 2.835], [-2.005, 12.029, 2.835], [-6.015, 8.019, 2.835], [2.005, 4.01, 2.835], [2.005, 8.019, 2.835], [0.0, 0.0, 4.253], [0.0, 4.01, 4.253], [0.0, 8.019, 4.253], [-4.01, 4.01, 4.253], [-4.01, 8.019, 4.253], [-4.01, 12.029, 4.253], [0.042, 2.028, 5.704], [0.02, 5.984, 5.698], [0.022, 10.034, 5.631], [-4.017, 5.993, 5.658], [-4.038, 10.044, 5.648], [-4.016, 14.032, 5.679], [-1.999, 10.028, 6.983], [-2.011, 2.029, 7.068], [-2.021, 5.946, 7.075], [-6.013, 6.088, 7.082], [2.032, 5.972, 7.161], [-5.965, 10.057, 7.186], [-1.998, 8.004, 8.334], [-2.089, 12.047, 8.397], [2.043, 8.035, 8.439], [-5.87, 8.04, 8.573], [-1.964, 3.967, 8.619], [-5.956, 12.056, 8.796], [-0.007, 7.784, 9.735], [-0.104, 11.859, 9.756], [0.06, 0.446, 9.798], [-3.798, 8.645, 9.881], [0.015, 3.017, 9.942], [-3.811, 11.541, 10.089], [-0.881, 9.955, 11.121], [-3.861, 14.693, 11.627], [-4.587, 5.493, 11.689], [1.949, 9.284, 11.831], [-0.424, 4.849, 12.165], [-5.685, 12.69, 12.216], [-3.217, 7.39, 12.202], [-3.273, 9.986, 12.298], [-0.428, 7.484, 12.37], [-6.042, 10.064, 12.294], [-5.748, 7.739, 13.378], [-2.658, 12.871, 13.422], [-0.445, 2.529, 13.481], [0.108, 10.244, 13.634], [-2.799, 5.098, 13.578], [2.69, 7.55, 13.66], [-2.4, 10.587, 14.758], [-5.053, 13.225, 14.774], [-2.581, 7.956, 14.801], [0.266, 7.942, 14.872], [0.208, 5.319, 14.872], [-5.219, 10.634, 14.856], [-3.211, 14.624, 15.442], [-0.553, 11.999, 15.482], [2.103, 9.33, 15.563], [-7.499, 8.82, 15.751], [-2.097, 3.518, 15.842], [-4.813, 6.167, 15.775], [0.298, 3.012, 16.189], [-2.376, 5.719, 16.223], [-5.082, 8.356, 16.14], [2.263, 7.028, 16.852], [-0.46, 9.742, 16.852], [-3.097, 12.384, 16.82], [2.1, 4.418, 16.886], [-0.579, 7.113, 16.92], [-3.272, 9.775, 16.866], [-0.429, 4.789, 18.1], [-3.12, 7.481, 18.095], [-5.779, 10.117, 18.086], [-6.553, 7.174, 18.148], [-1.198, 1.842, 18.181], [-3.895, 4.529, 18.163], [2.966, 7.54, 19.348], [0.28, 10.232, 19.351], [-2.404, 12.889, 19.364], [-5.208, 12.938, 19.393], [0.136, 7.618, 19.392], [-2.566, 10.283, 19.407], [-7.267, 8.939, 20.092], [-1.924, 3.612, 20.1], [-4.61, 6.28, 20.08], [0.468, 3.107, 20.547], [-2.201, 5.804, 20.507], [-4.867, 8.464, 20.554]]}}], "notes_on_the_results": {"notes": ["in cell 1 the two interfaces together are rich in the semiconductor's anions, as the search could choose among a face's endings and add atoms; a real contact with fewer to draw on could have another barrier", "the search could add or remove atoms at the chemical potentials given, as if from a reservoir, and the interface energy includes what that gained; had the two crystals been their only source, with pure elements left over, the same cells would give 1.85 J/m², or less if those elements reacted in turn", "the calculated gap is 0.2 to 0.4 eV narrower than the measured one"]}, "run_times": ["structure search with the learned potential PET-MAD (169 atoms): 1,068 s on 16 vCPUs (AMD EPYC).", "r²SCAN relaxation in our DFT code (169 atoms): 401 s on 16 vCPUs (AMD EPYC).", "r²SCAN single point in our DFT code (169 atoms): 868 s on 60 vCPUs (AMD EPYC)."]}